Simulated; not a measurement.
{"formula": "C12H18CdN2O6", "space_group": "C2/c", "property": "relaxed structure and formation energy", "method": {"name": "r²SCAN+rVV10", "program": "dft", "known_error": "On molecular and organic crystals with hydrogen in our tests, none with a Hubbard U, it put 14 formation energies 0.1 eV per atom below their measured enthalpies, and made volumes 5% too small, on average. Its competing phases and elements may have used any of our builds. Put on one zero, their energies agreed within 0.13 meV per atom in nine of ten, but about one magnetic run in fifty ended in another state."}, "notes": ["The hull is built from a list of measured and predicted phases of these elements, in the same method. Most of those were relaxed by a learned potential and then loosely by DFT, which in a few left the potential's cell as it was.", "The formation energy leaves out zero-point energy, which matters with so much hydrogen.", "An organic compound can lie far above the hull and still keep, since its bonds change only over high barriers.", "The groups are judged by their atoms' distances, and leave out bonds to metals.", "A label such as H1 counts that element's sites, in the structure's order.", "The formation energy is relative to N₂ molecules, H₂ molecules, hcp Cd, graphite and O₂ molecules.", "Our list of phases has no other structure of this formula, so none was compared.", "The gap in r²SCAN+rVV10 is typically 20 to 30% too narrow, by our tests."], "caution": "Some of these results are doubtful; see the notes after them.", "values": {"formation_energy_eV_per_atom": -0.375, "energy_above_hull_meV_per_atom": 200, "cohesive_energy_eV_per_atom": 4.54, "band_gap_eV": 3.02, "gap_is_direct": true, "least_direct_gap_eV": 3.02, "density_g_per_cm3": 2.01, "volume_Å3_per_atom": 8.45, "magnetic_order": "none", "covalent_groups_of_non_metals_per_formula_unit": {"C6H10N2O2": 1, "C6H8O4": 1}, "dimensions_of_bonding": 3, "is_polar": false, "nearest_neighbours_Å": {"H–O": 1.01, "H–C": 1.09, "C–O": 1.25, "N–C": 1.29, "Cd–O": 2.21}, "neighbours": {"N": "1 C at 1.29 Å, 1 O at 1.36 Å (C–N–O 116°) and 1 Cd at 2.35 Å", "H1, H2, H3, H4, H6, H7, H8 and H9": "1 C at 1.09 to 1.10 Å", "H5": "1 O at 1.01 Å, facing 1 O at 1.60 Å (O–H···O 177°)", "Cd": "4 O (2 at 2.21 and 2 at 2.37 Å) and 2 N at 2.35 Å", "C1, C3, C5 and C6": "2 H at 1.09 to 1.10 Å (105 to 108° apart) and 2 C at 1.49 to 1.52 Å (C–C–C 110 to 115°)", "C2": "1 N at 1.29 Å and 2 C at 1.48 and 1.49 Å", "C4": "2 O at 1.25 and 1.27 Å (124° apart) and 1 C at 1.51 Å", "O1": "1 H at 1.01 Å and 1 N at 1.36 Å", "O2 and O3": "1 C at 1.25 to 1.27 Å and 1 Cd at 2.21 to 2.37 Å (C–O–Cd 125 to 128°)"}, "lowest_mixture_of_other_formulas": [{"formula": "NH3·H2O", "space_group": "Pbca", "share_of_atoms": 0.359, "formation_energy_eV_per_atom": -0.675}, {"formula": "C", "share_of_atoms": 0.295}, {"formula": "H2O", "space_group": "R-3", "share_of_atoms": 0.154, "formation_energy_eV_per_atom": -1.067, "structure_is_from": "the Materials Project"}, {"formula": "Cd(OH)2", "space_group": "Cm", "share_of_atoms": 0.128, "formation_energy_eV_per_atom": -1.19, "structure_is_from": "the Materials Project"}, {"formula": "CH4", "space_group": "I-43m", "share_of_atoms": 0.064, "formation_energy_eV_per_atom": -0.258, "structure_is_from": "the Materials Project"}], "energy_above_that_mixture_meV_per_atom": 200}, "structure": {"cell": {"a": 10.963, "b": 13.741, "c": 9.678, "beta": 115.29}, "sites": [["N", "8f", 0.055, 0.1794, 0.4008], ["H", "8f", 0.0426, 0.5105, 0.3921], ["H", "8f", 0.0548, 0.3486, 0.5244], ["H", "8f", 0.1091, 0.4442, 0.1905], ["H", "8f", 0.1086, 0.2352, 0.8728], ["H", "8f", 0.1228, 0.1099, 0.5848], ["H", "8f", 0.1798, 0.3661, 0.4609], ["H", "8f", 0.137, 0.387, 0.7659], ["H", "8f", 0.154, 0.322, 0.021], ["H", "8f", 0.2232, 0.1824, 0.2098], ["Cd", "4e", 0, 0.0376, 0.25], ["C", "8f", 0.0034, 0.4448, 0.173], ["C", "8f", 0.0327, 0.2632, 0.3345], ["C", "8f", 0.0707, 0.3568, 0.4212], ["C", "8f", 0.1842, 0.0624, 0.0569], ["C", "8f", 0.1908, 0.2816, 0.9489], ["C", "8f", 0.2277, 0.3537, 0.8538], ["O", "8f", 0.1157, 0.1811, 0.5566], ["O", "8f", 0.1416, 0.0034, 0.1279], ["O", "8f", 0.1622, 0.0529, 0.9193]], "relaxed_in": "r²SCAN+rVV10", "before_relaxation": {"source": "a measured one from the Crystallography Open Database", "space_group": "C2/c", "cell": {"a": 11.444, "b": 13.901, "c": 9.682, "beta": 114.8}, "sites": [["N", "8f", 0.0583, 0.1739, 0.3979], ["H", "8f", 0.0363, 0.4949, 0.3805], ["H", "8f", 0.046, 0.3442, 0.5076], ["H", "8f", 0.0922, 0.4356, 0.1889], ["H", "8f", 0.1239, 0.2452, 0.8858], ["H", "8f", 0.1333, 0.1223, 0.5892], ["H", "8f", 0.1589, 0.3596, 0.4587], ["H", "8f", 0.1594, 0.3781, 0.7774], ["H", "8f", 0.1698, 0.3203, 0.0189], ["H", "8f", 0.2191, 0.1851, 0.1917], ["Cd", "4e", 0, 0.0327, 0.25], ["C", "8f", 0.003, 0.4365, 0.1741], ["C", "8f", 0.0345, 0.2568, 0.3363], ["C", "8f", 0.0668, 0.3492, 0.4205], ["C", "8f", 0.177, 0.0654, 0.0568], ["C", "8f", 0.1969, 0.2831, 0.9527], ["C", "8f", 0.2367, 0.3517, 0.8571], ["O", "8f", 0.1195, 0.1773, 0.5552], ["O", "8f", 0.1398, 0.0072, 0.129], ["O", "8f", 0.1476, 0.06, 0.9165]]}}, "measured": ["Measured at an unlisted temperature: a = 11.444 Å, b = 13.901 Å, c = 9.682 Å and β = 114.80° (Croitor et al., Crystal Growth & Design, 2014; COD 4511682). The relaxed volume is 5.7% smaller. In the measured cell, the relaxed fractional coordinates put every atom but H within 0.19 Å of its measured place, and every H within 0.27 Å. A measured place of H is often rough, above all where it was found with X-rays, which hardly see H and put it too near the atom that it is bonded to."], "notes_on_the_results": {"notes": ["DFT reaches this structure both by itself and after a learned potential has taken the relaxation's first steps. No distortion of lower symmetry was looked for, except any that an order of spins or orbitals brings, so the crystal may be unstable against one.", "Its volume ends 6% smaller than in the measured structure from which it began.", "No moments survive from a start with parallel spins.", "The band gap is direct, at the zone-boundary point k = (0.5, 0.5, −0.5). The conduction bands are as low at the zone-boundary point k = (0, 1, 0), to within 0.01 eV. Here k is in the reciprocal axes of the conventional cell."]}, "run_times": {"relaxation_and_ground_state": ["The learned potential PET-MAD, first guess at the structure, which DFT may not use (78 atoms): 30 s on 4 vCPUs (AMD EPYC).", "r²SCAN+rVV10 single point, 3 runs (78 atoms): from 13 s (16 k-points, spin-polarised) to 36 s (84 k-points) on 16 vCPUs (AMD EPYC), summing to 65 s.", "r²SCAN+rVV10 relaxation, 3 runs (78 atoms): from 12 s (16 k-points, 2 steps) to 28 s (12 k-points, 11 steps) on 16 vCPUs (AMD EPYC), summing to 57 s.", "r²SCAN+rVV10 single point with band energies, 2 runs (78 atoms, 16 k-points): 22 s (bands at 39 k-points) and 29 s (bands at 58 k-points) on 16 vCPUs (AMD EPYC).", "Together these used 48 vCPU-minutes."]}}